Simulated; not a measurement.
{"formula": "Ca4Sb2O", "space_group": "I4/mmm", "property": "point defect", "of": {"defect": "La on Ca's site", "site": ["Ca", "4e", 0, 0, 0.1651]}, "method": {"name": "HSE06 supercell at one k-point, with the atoms held where r²SCAN+rVV10 left them after a search in PBEsol, and corrected for its size", "program": "VASP 6.6.1, with our DFT code for the band gap and the permittivities, and pydefect 0.10.1 for the correction"}, "notes": ["Charges from +1 to −3 were calculated, in a supercell of 49 atoms whose images lie 10.4 Å apart. There, at one mean-value k-point, away from Γ, VASP relaxed 19 defect structures with PBEsol, and then, with r²SCAN+rVV10, the best at each charge that the defect held. A relaxation stops, often at its first step in the second functional, once it is predicted to gain under 4 meV more in the first or 8 meV in the second, and that gain is counted. One that runs out of steps may have up to 50 meV left. The size correction (after Kumagai and Oba) uses a static permittivity of 17 to 33 by axis. Of two sites it is on the one that is lowest at a charge of +1, by 0.37 eV in PBEsol. Its other charges were started only there, and on another site its levels may differ.", "Where La has a partly filled d or f shell, its levels are less sure, since its structures and spins come from semilocal functionals, and a hybrid too can misplace such a shell.", "Only the nearest neighbours are listed, so longer bonds may be left out.", "A shallow level's depth isn't the hybrid's own, since the model takes its mass and permittivity from the study in r²SCAN.", "The remaining notes are on the crystal's structure and ground state.", "The gap in r²SCAN+rVV10 is typically 20 to 30% too narrow, by our tests.", "With spin–orbit coupling a gap in r²SCAN+rVV10 is usually too narrow, so it needn't be nearer the real one than the gap without."], "structure": {"cell": {"a": 4.668, "c": 16.212}, "sites": [["Ca", "4c", 0, 0.5, 0], ["Ca", "4e", 0, 0, 0.1651], ["Sb", "4e", 0, 0, 0.3607], ["O", "2a", 0, 0, 0]], "relaxed_in": "r²SCAN+rVV10", "starting_structure": "a measured one from the Crystallography Open Database"}, "values": {"host_band_gap_eV": 1.54, "stable_charges": [1, 0], "transition_levels": [{"charges": "+1/0", "above_valence_band_eV": 1.54, "below_conduction_band_eV": 0.0, "kind": "shallow donor"}]}, "ground_state": {"method": "r²SCAN+rVV10", "program": "our DFT code", "energy_above_hull_meV_per_atom": 0, "magnetic_order": "none"}, "notes_on_the_results": {"notes": ["VASP then ran HSE06 on three of the defect's structures and on the perfect cell, with the atoms held. Those are the states that were stable in r²SCAN or might become so, with any other spin that lay lowest in PBEsol but that neither of the two could hold, and the hybrid hasn't tested any other charge. The valence-band top is the perfect cell's highest level, moved by r²SCAN's step from its k-point to the true top, and the gap of 1.5 eV is HSE06's by our DFT code. These values leave out spin–orbit coupling, which narrows the ground state's gap by 0.18 eV.", "As the Fermi level rises through the gap, the defect's charge goes from +1 to 0. (+1/0) is shallow: no deeper state of its electron was found, and a hydrogen-like model with a calculated band mass of 0.26 free-electron masses binds it by under 0.01 eV. No negative state was found to be stable in the gap (though the crossing (+1/−1) lies only 0.22 eV inside the conduction band).", "Counting from the valence-band top, the study from r²SCAN+rVV10's energies, in the same gap, has (+1/0) shallow, under 0.01 eV from the conduction-band bottom by a hydrogen-like model.", "At a charge of +1, it has 1 O at 2.44 Å and 5 Sb at 3.21 to 3.34 Å, where Ca had 1 O at 2.68 Å and 5 Sb at 3.17 to 3.33 Å."], "on_the_method": {"known_error": "Twenty donors' levels were 0.13 eV from measured ones on average, but the eight deeper than 0.1 eV were 0.3 off and the worst 1.2."}}, "run_times": {"this_property": ["Our DFT code, r²SCAN single point, 2 runs (7 atoms): 6 s (75 k-points) and 7 s (243 k-points) on 4 vCPUs (Intel Xeon Platinum 8488C).", "Our DFT code, r²SCAN single point with band energies, 5 runs (7 atoms, 75 k-points): from 4 s (bands at 5 k-points) to 8 s (bands at 55 k-points) on 4 vCPUs, summing to 29 s.", "Our DFT code, HSE06 single point with band energies (7 atoms, 147 k-points, bands at 2 k-points): 58 s on 16 vCPUs (AMD EPYC).", "Our DFT code, r²SCAN single point with band energies (7 atoms, 147 k-points, bands at 4 k-points): 7 s on 4 vCPUs (AMD EPYC).", "Our DFT code, r²SCAN DFPT Γ-point phonons, permittivity and Born charges with their ground state (7 atoms, 100 k-points, 600-point k-mesh for the density and further k-points of its own for the field's response): 37 s on 16 vCPUs (AMD EPYC).", "pydefect, finite-size charge corrections, 24 runs: 2 to 3 s each on 4 vCPUs, summing to 53 s.", "Its runs, timed or not, include those on the perfect crystal, and the semilocal search for the defect's structures."]}}